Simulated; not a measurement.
{"material": "amorphous HfSiO₄", "defect": "Zr in place of Si", "method": "These results are calculated by density functional theory, in the hybrid HSE06 unless a key names another functional. The film is modelled by 6 periodic cells, with no surface, which were chosen from 8 for a low energy, a wide gap and few dangling bonds. First the learned potential PET-MAD-S 1.6 quenched them from the melt at about 70 K/ps, with springs to keep hot anions from pairing. r²SCAN then aged each by keeping whichever of over 100 local disturbances lowered it, and r²SCAN+rVV10 relaxed it to zero stress. Plain r²SCAN then relaxed its atoms once more. Each site is a random Si atom of a cell. The film only relaxes about the defect, and isn't melted or annealed with it, so an impurity that was there during growth may be bonded otherwise. Our plane-wave PAW DFT code relaxed each charge at fixed volume and spin, first in r²SCAN (500 eV) from distorted starts and from the neighbouring charges' structures, and then in HSE06 (450 eV) from the best of those, at Γ. Spin–orbit coupling and zero-point motion are left out. Charged cells have Kumagai and Oba's correction, and vertical levels that of Gake et al., both in our own code, with the film's dielectric constants from perturbation theory in r²SCAN, at Γ in one to three of its cells.", "known_error": "In our tests, mostly on vacancies, H and main-group guests in oxides and nitrides, a site's thermodynamic level in HSE06 moved by 0.05 eV in VASP at the same structures (root mean square), by 0.2 in a cell four times as large, and by 0.2 with 60% more starts, which moved a mean of six sites by 0.1. Most hardly moved, and a few by 1 eV or more. Those starts moved HSE06's vertical levels by 0.4 eV, and formation energies in both HSE06 and r²SCAN by 0.2, apart from two sites in Si₃N₄. Where we compared them, HSE06's gaps of such cells lay from about 1.5 eV under measured ones (SiO₂ and AlN) to about 1 over (Nb₂O₅), so whether a level near an edge is in a real film's gap isn't settled.", "check_against_measurements": "In HSE06, eleven vertical levels in amorphous oxides were 0.9 eV from measured absorption, photoemission and detrapping energies (root mean square), which misses our bar of 0.6, though an absorption also has the attraction that these leave out. The error in a change was 1.2 eV, against 2.1 for predicting none. HSE06's thermodynamic levels in two silicate glasses failed against redox potentials in melts: under 80% of pairs were in order, and changes were worse than predicting none. A melt compensates each charge and these cells don't, and the errors follow the defect's charge, by about 1 eV for each unit.", "definitions": "A level is the Fermi level at which two relaxed charges are equal in energy, whatever barrier lies between them. A vertical level keeps the atoms of its first charge, and has no attraction between electron and hole. Each method's edges are its own highest filled and lowest empty levels of the same cell with nothing added. They can be tail states, and they and the film's own traps can lie on the miscoordinated atoms that a fast quench leaves. U is the level at which a charge gains an electron less that at which it loses one. It is given only at sites where every carrier is on or beside the defect, and the spin on the Zr changes in both steps with no bond between anions made or broken, so its mean needn't be the difference of the mean levels. A carrier counts as spread if under about half of it lies in a sphere of 15 atoms' volume. So small a cell can't hold a shallow, hydrogen-like state. A state with no unpaired electron is spin-restricted. Each method has its own state of each charge, which is the lowest that it found, except that one with a spread carrier has to be 0.7 eV lower to count, and one with a carrier trapped elsewhere 0.5 eV. Charges that weren't tried can be lower, as the film itself can trap further carriers. A bond is any contact within 0.45 Å of the covalent radii's sum that no third atom bridges at over 80°. Formation energies have the Fermi level at the method's own valence edge, and exchange atoms with ω-Zr and Si. They leave out what the glass itself gained, where undoing the defect shows a gain. If the Zr held all the change, its formal valence would be the charge plus 4.", "charges_tried": ["+1", "0", "−1"], "sites": 6, "levels": [{"charges": "+1/0", "above_valence_edge_in_hse06_ev": {"mean": 0.71, "standard_deviation": 0.32, "sites": 6}, "below_conduction_edge_in_hse06_ev": {"mean": 5.23, "standard_deviation": 0.38, "sites": 6}, "above_valence_edge_by_site_in_hse06_ev": [1.08, 0.31, 0.49, 0.71, 0.57, 1.08], "above_valence_edge_where_all_carriers_are_on_or_beside_the_defect_in_hse06_ev": {"mean": 0.63, "standard_deviation": 0.29, "sites": 5}, "above_valence_edge_in_r2scan_ev": {"mean": 0.03, "standard_deviation": 0.31, "sites": 6}, "notes_on_hse06": ["At 5 of the 6 sites the spin changes on the atoms beside the Zr, and hardly on the Zr itself.", "At 1 of the 6 sites a carrier lies mainly on the film's atoms beyond the defect's first neighbours at charge +1, in a trap that the film has anyway or that the defect made."]}, {"charges": "0/−1", "above_valence_edge_in_hse06_ev": {"mean": 5.39, "standard_deviation": 0.24, "sites": 6}, "below_conduction_edge_in_hse06_ev": {"mean": 0.55, "standard_deviation": 0.22, "sites": 6}, "above_valence_edge_by_site_in_hse06_ev": [5.04, 5.47, 5.4, 5.77, 5.32, 5.35], "above_valence_edge_where_all_carriers_are_on_or_beside_the_defect_in_hse06_ev": {"mean": 5.53, "standard_deviation": 0.22, "sites": 3}, "above_valence_edge_in_r2scan_ev": {"mean": 4.52, "standard_deviation": 0.22, "sites": 6}, "notes_on_hse06": ["At 3 of the 6 sites a carrier lies mainly on the film's atoms beyond the defect's first neighbours at charge −1, in a trap that the film has anyway or that the defect made."]}], "vertical_levels": [{"from_charge": "+1", "to_charge": "0", "above_valence_edge_in_hse06_ev": {"mean": 2.54, "standard_deviation": 0.47, "sites": 5}, "below_conduction_edge_in_hse06_ev": {"mean": 3.41, "standard_deviation": 0.51, "sites": 5}, "above_valence_edge_by_site_in_hse06_ev": [3.08, 2.29, 2.13, 3.02, 2.2, null], "notes_on_hse06": ["At 1 of the 6 sites there is no value, as a carrier lay away from the defect, the orbital nearest the gap wasn't the defect's, the changed state wasn't found on it, or a calculation failed. The mean leaves such sites out."]}, {"from_charge": "−1", "to_charge": "0", "above_valence_edge_in_hse06_ev": {"mean": 3.92, "standard_deviation": 0.26, "sites": 2}, "below_conduction_edge_in_hse06_ev": {"mean": 2.01, "standard_deviation": 0.15, "sites": 2}, "above_valence_edge_by_site_in_hse06_ev": [null, 4.11, null, null, null, 3.73], "notes_on_hse06": ["At 4 of the 6 sites there is no value, as a carrier lay away from the defect, the orbital nearest the gap wasn't the defect's, the changed state wasn't found on it, or a calculation failed. The mean leaves such sites out."]}], "states_in_hse06": [{"charge": "+1", "sites_by_where_its_carriers_lie": {"on or beside the defect": 5, "some trapped elsewhere in the film": 1}, "sites_where_it_is_the_lowest_of_the_charges_tried_somewhere_in_the_gap": 6, "sites_by_unpaired_electrons": {"1": 6}, "sites_by_element_with_most_spin": {"O": 6}, "the_guests_spin_and_bonds_are_of": "the 5 of these sites with no carrier elsewhere", "spin_on_the_added_Zr_where_the_state_has_unpaired_electrons": {"mean": -0.02, "standard_deviation": 0.01, "sites": 5}, "bonds_of_the_added_Zr": {"O": {"mean_number": 5.0, "mean_length_angstrom": 2.07}}, "formation_energy_in_r2scan_ev": {"mean": -0.72, "standard_deviation": 0.48, "sites": 6}}, {"charge": "0", "sites_where_it_is_the_lowest_of_the_charges_tried_somewhere_in_the_gap": 6, "sites_by_unpaired_electrons": {"0": 6}, "bonds_of_the_added_Zr": {"O": {"mean_number": 4.8, "mean_length_angstrom": 2.05}}, "formation_energy_in_r2scan_ev": {"mean": -0.69, "standard_deviation": 0.38, "sites": 6}}, {"charge": "−1", "sites_by_where_its_carriers_lie": {"some trapped elsewhere in the film": 3, "on or beside the defect": 3}, "sites_where_it_is_the_lowest_of_the_charges_tried_somewhere_in_the_gap": 6, "sites_by_unpaired_electrons": {"1": 6}, "sites_by_element_with_most_spin": {"Hf": 4, "Zr": 2}, "the_guests_spin_and_bonds_are_of": "the 3 of these sites with no carrier elsewhere", "spin_on_the_added_Zr_where_the_state_has_unpaired_electrons": {"mean": 0.39, "standard_deviation": 0.19, "sites": 3}, "bonds_of_the_added_Zr": {"O": {"mean_number": 5.0, "mean_length_angstrom": 2.11}}, "formation_energy_in_r2scan_ev": {"mean": 3.83, "standard_deviation": 0.46, "sites": 6}}], "film": {"cells": 6, "atoms_in_a_cell": {"Hf": 18, "O": 72, "Si": 18}, "atoms_of_all_its_cells_by_number_of_bonds_in_r2scan": {"Hf": {"5": 20, "6": 59, "7": 25, "8": 4}, "O": {"2": 219, "3": 196, "4": 17}, "Si": {"4": 107, "5": 1}}, "density_in_r2scan_rvv10_g_per_cm3": 5.42, "static_dielectric_constant_in_r2scan": 9.19, "electronic_dielectric_constant_in_r2scan": 3.09, "gap_in_hse06_ev": 5.94, "gap_in_r2scan_ev": 4.77, "cells_found_to_trap_one_hole_stably_with_nothing_added_in_hse06": "6 of 6", "level_of_that_hole_above_valence_edge_in_hse06_ev": {"mean": 0.82, "standard_deviation": 0.19, "sites": 6}, "cells_found_to_trap_one_electron_stably_with_nothing_added_in_hse06": "6 of 6", "level_of_that_electron_above_valence_edge_in_hse06_ev": {"mean": 5.36, "standard_deviation": 0.13, "sites": 6}}, "run_times": ["a batch of r²SCAN relaxations in our DFT code, 80 runs (108 atoms): 13 to 838 s each on 16 vCPUs (AMD EPYC, Intel Xeon).", "a batch of HSE06 relaxations in our DFT code, 35 runs (108 atoms): 52 to 1,485 s each on 16 vCPUs (AMD EPYC, Intel Xeon).", "a batch of HSE06 single points in our DFT code, 6 runs (108 atoms): 32 to 129 s each on 16 vCPUs (AMD EPYC)."]}